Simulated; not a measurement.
{"formula": "CaZnZr2N4", "space_group": "Cmcm", "property": "Bader charges", "method": {"name": "r²SCAN, with Bader's analysis of the density", "program": "our DFT code", "known_error": "In our tests on over 100 crystals, our DFT code's and VASP's mean charges of an element differed by 0.01 e in the median, and by about 0.3 e at most, in perchlorates, where our DFT code's match a calculation with all the electrons."}, "notes": ["Sites are numbered by element in the order of the structure's list, and are given only where an element's atoms differ by 0.05 e or more.", "A Bader charge is not an oxidation state: in a salt it's usually smaller, and in an alloy it also counts how the atoms share the space.", "Our own script averages the atoms' charges, and gives any maximum of the density on a bond between two like atoms of a non-metal or metalloid to those atoms."], "structure": {"cell": {"a": 3.292, "b": 10.957, "c": 11.327}, "sites": [["Ca", "4c", 0, 0.101, 0.25], ["Zn", "4c", 0, 0.8385, 0.25], ["Zr", "8f", 0, 0.3667, 0.0506], ["N", "4a", 0, 0, 0], ["N", "4c", 0, 0.4403, 0.25], ["N", "8f", 0, 0.2608, 0.6059]], "relaxed_in": "r²SCAN", "starting_structure": "a calculated one from the Alexandria database"}, "values": {"mean_charges_e": {"Ca": 1.52, "Zn": 0.93, "Zr": 2.33, "N": -1.78}, "charges_of_unlike_sites_e": {"N1": -1.82, "N2": -1.76, "N3": -1.76}, "mean_basin_volumes_Å3": {"Ca": 12.4, "Zn": 9.6, "Zr": 10.8, "N": 14.6}}, "ground_state": {"method": "r²SCAN", "program": "our DFT code", "energy_above_hull_meV_per_atom": 47, "magnetic_order": "none"}, "notes_on_the_results": {"notes": ["The remaining notes are on the crystal's structure and ground state.", "At its size, the gap in r²SCAN is typically 20 to 40% too narrow, by our tests, and can be under half the real one."]}, "run_times": {"this_property": ["Our DFT code, r²SCAN single point with Bader charges (16 atoms, 192 k-points): 29 s on 4 vCPUs (AMD EPYC)."]}}